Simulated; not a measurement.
{"formula": "MnRh5Cu2", "space_group": "I4/mmm", "property": "magnetic moments under pressure", "method": {"name": "r²SCAN, from cells of slightly less and more volume with the shape and atoms relaxed, at 0 K", "program": "dft", "known_error": "In our tests of r²SCAN on three strongly magnetic metals, the net moment's fall with pressure was within 12% of the measured one in two of them, but three times too small in YFe₂, and in 29 crystals whose d ln m/d ln V was 1 or more, another meta-GGA found no magnetic order in half, and typically differed by a factor of two in the rest."}, "notes": ["The remaining notes are on the crystal's structure and ground state.", "A non-collinear magnetic order, of which none was calculated, may be lower.", "r²SCAN can give a metal moments that are too large, or that the real one lacks, and can choose the wrong order."], "values": {"log_moment_slope_with_log_volume": 0.86, "hydrostatic_bulk_modulus_GPa": 215}, "structure": {"cell": {"a": 3.797, "c": 14.651}, "sites": [["Mn", "2a", 0, 0, 0], ["Rh", "2b", 0, 0, 0.5], ["Rh", "8g", 0, 0.5, 0.1266], ["Cu", "4e", 0, 0, 0.2498]], "relaxed_in": "r²SCAN", "starting_structure": "a calculated one from the Alexandria database"}, "ground_state": {"method": "r²SCAN", "program": "dft", "energy_above_hull_meV_per_atom": 59, "magnetic_order": "antiferromagnetic"}, "notes_on_the_results": {"notes": ["With 2% less and more volume (steps of 0.02 in ln V), and the shape and atoms relaxed, in the same magnetic order, the pressure changes by +4.51 and −4.08 GPa, which is a bulk modulus of 215 GPa. Each 1% of volume changes a by 0.29% and c by 0.43%.", "The integral of the spin density's size, which is 0.56 μB per atom, changes by −1.78% when squeezed and by +1.67% when stretched, so d ln m/d ln V is 0.86."]}, "run_times": {"this_property": ["r²SCAN relaxation in a fixed cell, 8 runs (16 atoms, 480 k-points, spin-polarised): from 37 s (2 steps) to 63 s (3 steps) on 16 vCPUs (AMD EPYC), summing to 5.8 min."]}}